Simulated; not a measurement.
{"formula": "GdNHBr", "space_group": "P6_3mc", "property": "phonon spectrum", "method": {"name": "harmonic phonons by finite displacements in r²SCAN+rVV10", "program": "The DFT code for the forces and phonopy 4.13 for the dynamical matrices, with our own scripts for the force constants, their interpolation and the sums", "known_error": "In our tests of r²SCAN on magnetic insulators, mostly with a U, the highest optical frequency at Γ, without any longitudinal shift, was typically 1% from the measured one and at worst 35% (17 crystals), and the entropy, which lacks the spins' part, up to 22% too low (4). Those tests had phonopy's usual interpolation, and not this one, which hasn't been tested against measurement. It's least sure for the softest sound waves, which it can make too stiff or too soft, and so for the displacements, above all in layers, chains or molecules."}, "notes": ["The force constants are from frozen waves at 8 distinct wavevectors, on a superlattice that is at least 7 Å across.", "In its magnetic state the force constants repeat in a cell 2 times the primitive one, in which modes are counted.", "The LO–TO splitting is from Born charges and ε∞ found by perturbation theory with PBEsol, on the crystal as relaxed in PBEsol, so the longitudinal modes and the highest frequency are less sure than the rest.", "The modes are counted in a larger cell than the crystal's primitive one, and each wave holds several of the crystal's own. So Γ, the zone's boundary and a wave that doubles the cell are here the larger cell's, and no frequency counts as the crystal's value at one of those.", "On a superlattice under 10 Å across the displacements may be off by 5% or more, since it has few of the long waves on which they rest.", "The sums over the modes are given whether or not the crystal survives to each temperature, and leave out anharmonicity, thermal expansion and the spins' part.", "An instability between the calculated wavevectors could be missed, as could a weak one to a uniform strain.", "The Debye temperature is that of a Debye spectrum with the same mean frequency, and can lie far from the usual one, which rests on the sound waves.", "Wavevectors q are in the reciprocal axes of the conventional cell.", "The remaining notes are on the crystal's structure and ground state.", "The gap in r²SCAN+rVV10 is typically 20 to 30% too narrow, by our tests.", "r²SCAN+rVV10 can choose the wrong magnetic order, or give one to a crystal that really has none."], "caution": "The crystal's structure or ground state is in some doubt; see the notes after the results.", "structure": {"cell": {"a": 3.877, "c": 10.739}, "sites": [["Gd", "2b", "1/3", "2/3", 0], ["N", "2a", 0, 0, 0.0547], ["H", "2a", 0, 0, 0.1503], ["Br", "2b", "1/3", "2/3", 0.3064]], "relaxed_in": "r²SCAN+rVV10", "starting_structure": "a calculated one, made by putting other elements into a structure from the Materials Project or the Crystallography Open Database and relaxing it with the learned potential PET-OMat"}, "values": {"has_imaginary_modes": false, "highest_frequency_cm-1": 3396, "dispersion_in_the_larger_cell_cm-1": {"(ζ, 0, 0)": {"ζ = 0": [0, 0, 0, 45, 45, 59, 62, 79, 80, 85, 85, 92, 93, 94, 106, 108, 122, 124, 130, 132, 147, 160, 174, 174, 344, 344, 363, 376, 376, 400, 401, 402, 402, 493, 494, 496, 618, 620, 620, 622, 627, 655, 667, 681, 3394, 3394, 3395, 3396], "ζ = 1/4*": [47, 54, 59, 61, 61, 72, 88, 98, 98, 100, 102, 104, 113, 117, 124, 125, 127, 130, 134, 135, 145, 146, 158, 160, 344, 345, 352, 362, 388, 394, 397, 398, 474, 478, 481, 496, 619, 623, 634, 636, 656, 660, 663, 667, 3394, 3394, 3394, 3394], "ζ = 1/2": [59, 59, 62, 62, 81, 81, 92, 92, 94, 94, 106, 106, 122, 122, 124, 124, 130, 130, 132, 132, 174, 174, 174, 174, 344, 344, 344, 344, 376, 376, 376, 376, 494, 494, 496, 496, 622, 622, 627, 627, 667, 667, 681, 681, 3393, 3393, 3394, 3394]}, "(ζ, ζ, 0)": {"ζ = 0": [0, 0, 0, 45, 45, 59, 62, 79, 80, 85, 85, 92, 93, 94, 106, 108, 122, 124, 130, 132, 147, 160, 174, 174, 344, 344, 363, 376, 376, 400, 401, 402, 402, 493, 494, 496, 618, 620, 620, 622, 627, 655, 667, 681, 3394, 3394, 3395, 3396], "ζ = 1/3*": [54, 57, 57, 60, 74, 87, 96, 103, 104, 108, 108, 112, 117, 118, 126, 129, 129, 136, 145, 146, 148, 149, 151, 152, 343, 344, 349, 354, 388, 390, 399, 400, 475, 476, 481, 497, 622, 628, 644, 647, 657, 660, 661, 662, 3394, 3394, 3394, 3394], "ζ = 1/2": [59, 59, 62, 62, 81, 81, 92, 92, 94, 94, 106, 106, 122, 122, 124, 124, 130, 130, 132, 132, 174, 174, 174, 174, 344, 344, 344, 344, 376, 376, 376, 376, 494, 494, 496, 496, 622, 622, 627, 627, 667, 667, 681, 681, 3393, 3393, 3394, 3394]}, "(0, 0, ζ)": {"ζ = 0": [0, 0, 0, 45, 45, 59, 62, 79, 80, 85, 85, 92, 93, 94, 94, 106, 122, 124, 130, 132, 160, 174, 174, 177, 344, 344, 376, 376, 395, 400, 400, 401, 402, 402, 494, 496, 618, 619, 620, 620, 622, 627, 667, 681, 3394, 3394, 3396, 3396], "ζ = 1/4*": [16, 16, 27, 41, 41, 60, 62, 71, 81, 86, 86, 88, 93, 93, 98, 105, 121, 122, 131, 132, 164, 174, 174, 176, 344, 344, 376, 376, 397, 401, 401, 401, 402, 402, 494, 495, 618, 619, 619, 620, 623, 626, 669, 679, 3394, 3394, 3396, 3396], "ζ = 1/2": [30, 30, 30, 30, 52, 52, 62, 62, 84, 84, 90, 90, 90, 90, 102, 102, 121, 121, 132, 132, 171, 171, 174, 174, 344, 344, 376, 376, 400, 400, 401, 401, 401, 401, 495, 495, 619, 619, 619, 619, 624, 624, 674, 674, 3394, 3394, 3396, 3396]}}, "density_of_states": {"bin_width_cm-1": 200, "percent_of_modes": [50, 16, 9, 17, 0, 0, 0, 0, 0, 0, 0, 0, 0, 0, 0, 0, 8]}, "mean_frequency_cm-1": 545, "mean_frequency_by_element_cm-1": {"Gd": 119, "N": 470, "H": 1483, "Br": 109}, "debye_temperature_of_the_mean_frequency_K": 1046, "widest_gap_cm-1": 2712, "branch_groups": [{"branches": 24, "range_cm-1": [0, 177], "kinetic_energy_percent": {"Br": 50, "Gd": 47}}, {"branches": 12, "range_cm-1": [342, 499], "kinetic_energy_percent": {"N": 87}}, {"branches": 8, "range_cm-1": [617, 681], "kinetic_energy_percent": {"H": 91}}, {"branches": 4, "range_cm-1": [3393, 3396], "kinetic_energy_percent": {"H": 94}}], "zero_point_energy_meV_per_atom": 101.4, "vibrational_free_energy_meV_per_atom": {"50 K": 101, "100 K": 97, "200 K": 83, "298 K": 60, "600 K": -45, "1000 K": -235}, "vibrational_entropy_J_per_K_mol_atoms": {"50 K": 3.5, "100 K": 9.5, "200 K": 18.7, "298 K": 25.6, "600 K": 39.9, "1000 K": 51.2}, "isochoric_heat_capacity_J_per_K_mol_atoms": {"50 K": 6.3, "100 K": 10.9, "200 K": 15.9, "298 K": 18.7, "600 K": 21.6, "1000 K": 22.8}, "isochoric_specific_heat_at_298_K_J_per_g_K": 0.297, "mean_on_site_force_constant_N_per_m": {"Gd": 189, "N": 342, "H": 229, "Br": 61}, "rms_displacement_along_one_axis_at_298_K_Å": {"Gd": 0.089, "N": 0.092, "H": 0.176, "Br": 0.105}, "rms_displacement_along_one_axis_at_0_K_Å": {"Gd": 0.035, "N": 0.059, "H": 0.147, "Br": 0.046}, "rms_displacement_by_axis_at_298_K_Å": {"Gd": {"c": 0.112, "perpendicular to c": 0.074}, "N": {"c": 0.101, "perpendicular to c": 0.088}, "H": {"c": 0.12, "perpendicular to c": 0.198}, "Br": {"c": 0.098, "perpendicular to c": 0.108}}}, "ground_state": {"method": "r²SCAN+rVV10", "program": "dft", "energy_above_hull_meV_per_atom": 0, "magnetic_order": "antiferromagnetic"}, "notes_on_the_results": {"notes": ["For the interpolation, each force constant, apart from the dipoles' part, which is summed by Ewald's method, is shared among its pair's periodic images, with weights that fall as the seventh power of their distance, and the shares are then adjusted to meet Born and Huang's conditions of rotational invariance and zero stress. That leaves the modes at the superlattice's own wavevectors as they were calculated.", "At Γ the optical modes are at 45 (×2), 59, 62, 79, 80, 85, 85, 92, 93, 94, 94, 106, 122, 124, 130, 132, 147, 160, 174, 174, 344, 344, 363, 376, 376, 400, 401, 401, 402 (×2), 494, 495, 618, 619, 620, 620, 622, 627, 667, 681, 3394, 3394, 3395 and 3396 cm⁻¹. That is without the field of a longitudinal wave, which raises no mode above the highest.", "On the zone's boundary, where a wave doubles the cell, the lowest mode at each point is 30 cm⁻¹ at q = (0, 0, 1/2), 46 cm⁻¹ at q = (1/4, 0, 0), 49 cm⁻¹ at q = (1/4, 0, 1/2), 53 cm⁻¹ at q = (1/4, 1/4, 0), 57 cm⁻¹ at q = (1/4, 1/4, 1/2), 59 cm⁻¹ at q = (1/2, 0, 0) and 62 cm⁻¹ at q = (1/2, 0, 1/2). The softest has 68% of its kinetic energy on Gd and 27% on Br, and moves the atoms mostly perpendicular to c.", "The forces are those of its calculated antiferromagnetic order at 0 K.", "The dispersion's lines are in the reciprocal axes of the conventional cell, and run from Γ up to the wave that doubles the cell in which modes are counted, so each point also has the modes that are folded onto it. A point with * is interpolated, which is least sure for the lowest branches, and can make a real mode imaginary, or an imaginary one real. At ζ = 0 the longitudinal modes have their shift for that direction. On a superlattice under 10 Å across, a low mode with * can be off by half or more, as one was in our test of HfVGe. The moments make some equivalent directions unlike. Each line is only one of those, and its indices don't say which.", "The remaining notes are on the crystal's structure and ground state.", "The crystal's strongest bonds, judged by their lengths, formed layers before its relaxation, and now form a three-dimensional network."]}, "run_times": {"this_property": ["r²SCAN+rVV10 single point, 112 runs (spin-polarised): from 19 s (32 atoms, 24 k-points) to 1.8 min (64 atoms, 12 k-points) on 16 vCPUs (Intel Xeon), summing to 1.7 h.", "PBEsol single point (32 atoms, 24 k-points, spin-polarised): 50 s on 4 vCPUs (Intel Xeon).", "PBEsol single point (32 atoms, 72 k-points, spin-polarised): 17 s on 16 vCPUs (Intel Xeon).", "PBEsol relaxation (32 atoms, 24 k-points, spin-polarised, 6 steps): 21 s on 16 vCPUs (Intel Xeon).", "PBEsol single point with band energies, 2 runs (32 atoms, 72 k-points, spin-polarised): 37 s (bands at 8 k-points) and 72 s (bands at 43 k-points) on 16 vCPUs (Intel Xeon).", "PBEsol DFPT permittivity and Born charges with their ground state (32 atoms, 36 k-points, further k-points of its own for the field's response, spin-polarised): 81 s on 16 vCPUs (Intel Xeon).", "phonopy, phonon spectrum and thermal properties from given force constants (16 atoms): 5 s on 4 vCPUs (Intel Xeon).", "phonopy, phonon spectrum and thermal properties from given force constants (16 atoms): 13 s on 1 vCPU (Intel Xeon).", "phonopy, phonon density of states from given force constants (16 atoms): 3 s on 1 vCPU (Intel Xeon).", "phonopy, phonon dispersion from given force constants (16 atoms): 1 s on 1 vCPU (Intel Xeon).", "Together these used 29 vCPU-hours."]}}